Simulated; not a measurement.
{"formula": "Mn2AsPO7", "space_group": "Cm", "property": "magnetic ordering temperature, exchange couplings and magnons", "method": {"name": "r²SCAN+U (U = 1.7 eV on Mn) fit to collinear orders' energies, with a classical Monte Carlo", "program": "The DFT code and UppASD 6.0.2", "known_error": "On oxides and fluorides with a U it was mostly too low, and came within a quarter of the measured ordering temperature for 7 of 9 in our first test but only 1 of 11 in a second, where it gave 0.1 to 2 times the measured one, and it was far too high for a ferromagnetic iodide."}, "notes": ["The couplings are from the energies of collinear orders, with the relaxed crystal held. 22 runs were made, in cells of up to 22 atoms. The k-meshes have 36 to 80 points.", "The magnons are from linear spin-wave theory without anisotropy.", "The Curie–Weiss temperature is much rougher than an ordering temperature, and can have the wrong sign where couplings compete.", "A coupling's neighbours are the number of such pairs that an atom of its first site has, on average.", "With the same couplings, quantum spins S would have mean-field and Curie–Weiss temperatures (S + 1)/S times as large as these classical ones.", "With a U the couplings and magnons may still be too strong. Classical spins order too low, which can hide that in the temperature.", "The remaining notes are on the crystal's structure and ground state.", "In our tests on oxides of divalent Mn or Ni, the gap in r²SCAN with a U was mostly too narrow, by up to 1.8 eV.", "r²SCAN+U can choose the wrong magnetic order, or give one to a crystal that really has none."], "structure": {"cell": {"a": 6.672, "b": 8.681, "c": 4.696, "beta": 102.37}, "sites": [["Mn", "4b", 0, 0.1928, 0], ["As", "2a", 0.2756, 0, 0.5939], ["P", "2a", 0.7252, 0, 0.4122], ["O", "2a", 0.131, 0, 0.2576], ["O", "2a", 0.5264, 0, 0.5435], ["O", "2a", 0.8972, 0, 0.6876], ["O", "4b", 0.2263, 0.3546, 0.2288], ["O", "4b", 0.265, 0.162, 0.7825]], "relaxed_in": "r²SCAN+U (U = 1.7 eV on Mn)", "starting_structure": "a calculated one from the Open Quantum Materials Database"}, "values": {"neel_temperature_K": 13, "mean_field_temperature_K": 17, "curie_weiss_temperature_K": -13, "model_keeps_the_order": true, "magnon_bandwidth_meV": 2.1, "fastest_magnon_speed_km_per_s": 1.0, "slowest_magnon_speed_km_per_s": 0.35, "mean_spins_with_what_they_induce_μB": {"Mn": 5.0}, "chief_couplings": [{"pair": "Mn–Mn", "distance_Å": 3.35, "neighbours": 1, "spins": "opposed", "J_meV": -0.38}, {"pair": "Mn–Mn", "distance_Å": 3.48, "neighbours": 2, "spins": "parallel", "J_meV": 0.37}, {"pair": "Mn–Mn", "distance_Å": 4.7, "neighbours": 2, "spins": "parallel", "J_meV": -0.06}, {"pair": "Mn–Mn", "distance_Å": 5.24, "neighbours": 2, "spins": "parallel", "J_meV": -0.03}, {"pair": "Mn–Mn", "distance_Å": 5.33, "neighbours": 1, "spins": "opposed", "J_meV": -1.12}, {"pair": "Mn–Mn", "distance_Å": 5.47, "neighbours": 2, "spins": "opposed", "J_meV": 0.03}, {"pair": "Mn–Mn", "distance_Å": 5.47, "neighbours": 2, "spins": "opposed", "J_meV": 0.01}, {"pair": "Mn–Mn", "distance_Å": 5.77, "neighbours": 2, "spins": "opposed", "J_meV": -0.32}, {"pair": "Mn–Mn", "distance_Å": 6.67, "neighbours": 2, "spins": "parallel", "J_meV": -0.03}, {"pair": "Mn–Mn", "distance_Å": 6.73, "neighbours": 2, "spins": "opposed", "J_meV": -0.55}, {"pair": "Mn–Mn", "distance_Å": 6.73, "neighbours": 2, "spins": "opposed", "J_meV": -0.33}, {"pair": "Mn–Mn", "distance_Å": 7.11, "neighbours": 2, "spins": "opposed", "J_meV": -0.05}]}, "ground_state": {"method": "r²SCAN+U", "program": "dft", "energy_above_hull_meV_per_atom": 5, "magnetic_order": "antiferromagnetic"}, "notes_on_the_results": {"notes": ["They are fitted to E = −Σ J e·e over pairs of unit vectors, so a positive J favours parallel spins. There are 13 couplings, out to 7.3 Å, which take in those of longer bonds. Of the couplings, 1 is too small to tell from none, and taken as none. The fit has no separate term for one bond within that reach, at 6.39 Å, so its coupling is either missing or taken in by others. The fit misses the energies by 0.00 meV per spin, where those energies span 3.9 meV per spin.", "All of one atom's couplings add up to: Mn +4.41 meV. In such a sum each counts as positive where it favours this order. In the model, parallel spins lie 3.9 meV per spin above this order, with the structure held.", "In the model this order is stable against every small turn, so no spiral, canting or other order lies lower."]}, "run_times": {"this_property": ["r²SCAN+U single point, 11 runs (spin-polarised): from 27 s (11 atoms, 80 k-points) to 86 s (22 atoms, 45 k-points) on 4 vCPUs (Intel Xeon), summing to 9.3 min.", "r²SCAN+U single point, 11 runs (22 atoms, spin-polarised): from 15 s to 36 s (both of those: 48 k-points) on 16 vCPUs (Intel Xeon), summing to 4.1 min.", "UppASD, classical Heisenberg Monte Carlo temperature scan with the model's ground state and spin waves (4 spins and 44 couplings per cell, supercells of some thousands of spins): 18 s on 16 vCPUs (AMD EPYC).", "Together these used 1.8 vCPU-hours."]}}